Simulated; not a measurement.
{"material": "amorphous SiO₂/largely crystalline HfO₂ with an oxide layer of 75% Al and 25% Ge", "family": "dipole layers between amorphous silica and largely crystalline hafnia", "design": {"dopant": "Ge", "codopant": "Al", "share": 75}, "added_cations_1e14_per_cm2": {"Al": 5.44, "Ge": 1.81}, "method": "Learned potentials made this structure. NEP89 quenched the two films, and PET-MAD relaxed them, and then, with every mass set to 25 u, melted the middle of the stack at 5000 K, held it at 3200 K for 4.5 ps, cooled it to 1400 K in 9 ps and then to 100 K, and relaxed it. r²SCAN at 500 eV (PAW, Γ point, dipole correction) then relaxed it for up to 12 steps, towards 0.12 eV/Å. Atoms tagged 0 stayed where the potentials put them, and those tagged 2 moved as one body. The undoped stacks' and crystalline oxides' values were calculated beforehand in the DFT code, with the same PAW files. A threshold shift is the vacuum step of a blank, which is the same stack with a layer of HfO₂, less this stack's.", "check_against_measurements": "This method missed its check: for six elements, differences between mean shifts were 0.32 V off, where 0.25 was allowed and predicting no change gives 0.44. That supports a large change's direction, and not its size. The other quantities are unchecked. Measured with Al alone, in other stacks: +40 mV for each 10¹⁴/cm² (Suarez-Segovia et al., IEEE Electron Device Letters), and +0.12 V for 0.56 nm of its oxide (Zheng et al., IEEE Transactions on Electron Devices, 2022). No measured shift was compared for Ge.", "limits": "There is no silicon channel, gate metal or fixed charge, and the layer was put at the interface by hand. The potentials have no explicit long-range electrostatics. PET-MAD's energies favour large dipoles more than r²SCAN's do, so it probably exaggerates differences between layers. The slab's free faces can set its gap. The melt's height is fixed by an assumed volume for each oxide, which the added thickness mostly repeats.", "note": "This is one small glass. Its step scatters from glass to glass by 0.6 to 1.2 V, depending on the layer, so only the mean of many is a prediction. A state's shares are as the DFT code divides it among the atoms, and another division would give other shares.", "zero_of_the_shifts": "The blank only adds HfO₂ to HfO₂, which should shift nothing, yet its vacuum step lies 0.26 ± 0.05 V from that of the stack with no layer, for an unknown cause. So the zero of these shifts is unsure by about that much, and those from the blank were mostly more negative than the measured ones.", "threshold_shift_of_all_cells_V": {"mean": 0.224, "standard_error": 0.083, "cells": 125, "mean_from_the_stack_with_no_layer": 0.476}, "r2SCAN": {"vacuum_step_hafnia_less_silica_eV": -1.694, "slab_gap_eV": 4.265, "highest_filled_state_shares": {"O": 0.95, "Si": 0.01, "Hf": 0.0, "Al": 0.04, "Ge": 0.0}, "lowest_empty_state_shares": {"O": 0.41, "Si": 0.0, "Hf": 0.56, "Al": 0.02, "Ge": 0.01}, "threshold_shift_V": -0.147, "largest_force_left_eV_per_angstrom": 0.107, "dopants": {"Al": {"effective_coordination_number": 3.71, "oxygen_bond_angstrom": 1.752, "share_of_its_oxygens_on_Si": 0.44, "share_of_its_oxygens_on_Hf": 0.31}, "Ge": {"effective_coordination_number": 3.98, "oxygen_bond_angstrom": 1.751, "share_of_its_oxygens_on_Si": 0.62, "share_of_its_oxygens_on_Hf": 0.12}}, "Si_O_Si_bridges": 42, "oxygens_on_one_Si": 12, "O_O_bonds": 0}, "structure_from_the_learned_potentials": {"cell_angstrom": [10.5, 10.5, 29.0], "elements": "O Si O Si O O Si Si O Si O Si O O O O Si O O O O Si Si O O O Si O O O O O Si O O O O Si O O O O Si O O Si Si Si O O O Si O O Si O O O O O O Si Si O O O O O Si Si Si Si O Hf O O Hf O O O Hf Hf O O O Hf O Hf O Hf O O Hf O O O O Hf O O O O O Hf Hf O O Hf Hf O O Hf Hf O Hf O O Hf O O O O O O O O Hf O Hf O Hf O O O O O O Hf O O O Hf Hf Hf O O O O O O O Al O O O Al O Al Al Ge Al O O Ge Al", "tags": "001110000111110001010111100110010101011101101011111100110110000000000011112222222112121111212222121111112121222222222121111222211122121211112111111111111111111111111", "positions_angstrom": [[10.264, 2.8, 5.563], [2.263, 7.018, 7.107], [2.48, 2.869, 18.112], [8.032, 10.262, 14.77], [3.422, 8.399, 10.767], [3.798, 2.827, 8.352], [10.419, 5.594, 7.603], [8.931, 3.667, 6.072], [3.517, 6.931, 6.104], [6.046, 6.255, 13.288], [4.182, 0.883, 10.068], [3.655, 2.412, 9.899], [8.721, 4.438, 11.442], [5.693, 9.391, 10.998], [2.628, 7.058, 8.688], [5.298, 7.05, 7.928], [6.586, 6.3, 8.52], [2.321, 1.089, 12.55], [7.691, 7.498, 8.585], [9.038, 6.878, 10.727], [1.378, 5.684, 6.924], [1.285, 1.634, 11.494], [4.595, 8.57, 11.832], [9.12, 2.379, 9.996], [7.241, 9.357, 15.948], [4.754, 1.205, 6.411], [3.985, 2.627, 6.748], [6.702, 1.111, 10.687], [5.24, 2.163, 12.964], [5.816, 10.239, 8.381], [1.142, 0.468, 6.193], [5.175, 7.157, 12.27], [9.658, 3.0, 8.633], [4.541, 3.432, 10.808], [2.437, 2.69, 6.199], [0.538, 7.734, 19.852], [10.167, 6.987, 8.379], [7.947, 5.812, 11.204], [2.101, 2.415, 10.328], [6.926, 10.495, 13.571], [7.506, 3.908, 5.285], [0.946, 8.2, 10.521], [5.616, 0.139, 9.959], [3.308, 9.922, 7.503], [0.174, 2.667, 12.074], [5.055, 7.336, 6.341], [0.337, 9.608, 9.981], [9.074, 7.679, 9.344], [6.731, 5.715, 10.073], [8.191, 2.212, 12.601], [9.294, 9.248, 9.633], [2.312, 5.486, 12.828], [1.452, 8.335, 6.599], [1.031, 9.946, 8.599], [2.306, 7.348, 10.277], [0.442, 0.343, 10.971], [5.306, 8.948, 6.117], [2.33, 6.062, 11.268], [7.548, 6.314, 12.692], [5.923, 6.235, 5.475], [10.247, 4.506, 8.785], [1.723, 9.815, 7.178], [6.281, 4.722, 6.046], [6.855, 5.044, 7.536], [4.933, 3.802, 6.118], [8.547, 2.899, 7.454], [9.44, 5.187, 6.381], [0.447, 2.175, 8.048], [0.943, 2.064, 6.478], [4.836, 10.209, 7.075], [4.611, 3.593, 12.437], [9.172, 2.913, 11.536], [4.116, 2.564, 19.976], [0.468, 9.222, 18.364], [0.589, 6.369, 23.651], [0.584, 8.811, 23.713], [9.338, 2.423, 23.29], [2.335, 6.418, 21.693], [4.084, 6.368, 23.65], [2.336, 1.171, 21.709], [2.335, 7.664, 23.282], [4.131, 3.984, 18.53], [0.479, 2.551, 19.619], [9.335, 9.143, 21.9], [2.398, 0.209, 17.964], [5.838, 2.423, 23.29], [4.176, 8.538, 15.986], [5.798, 1.348, 19.58], [0.618, 9.754, 16.379], [2.328, 6.72, 19.553], [5.832, 6.422, 21.692], [2.369, 5.321, 18.062], [0.588, 5.006, 22.175], [2.336, 3.889, 21.893], [7.586, 8.811, 23.715], [0.586, 3.568, 23.709], [7.549, 0.031, 20.025], [9.336, 7.667, 23.283], [0.632, 2.159, 16.433], [9.491, 4.083, 15.331], [8.417, 1.258, 15.359], [4.097, 5.312, 20.05], [5.789, 2.795, 18.071], [9.316, 6.654, 19.547], [4.086, 10.257, 22.191], [9.306, 8.048, 18.014], [9.338, 6.419, 21.696], [0.719, 4.072, 18.339], [7.587, 10.259, 22.193], [5.837, 3.893, 21.896], [7.587, 1.126, 23.668], [2.336, 2.421, 23.291], [0.586, 10.258, 22.191], [9.34, 3.889, 21.891], [7.589, 5.005, 22.172], [0.589, 1.124, 23.667], [4.084, 8.809, 23.711], [9.264, 1.398, 19.583], [4.087, 1.123, 23.666], [7.585, 2.578, 19.874], [7.546, 7.827, 19.759], [5.837, 5.264, 18.08], [0.61, 0.038, 20.0], [5.837, 9.147, 21.903], [7.59, 3.568, 23.705], [5.836, 1.175, 21.709], [5.835, 7.665, 23.282], [4.054, 9.256, 13.241], [7.596, 9.296, 18.29], [8.906, 2.683, 17.702], [4.086, 5.005, 22.174], [2.335, 9.144, 21.9], [7.558, 5.298, 20.04], [9.337, 1.17, 21.71], [1.766, 8.981, 14.166], [7.584, 6.37, 23.646], [0.669, 5.227, 20.005], [2.369, 1.428, 19.611], [5.979, 7.933, 17.735], [4.004, 0.017, 19.968], [4.085, 3.566, 23.707], [7.492, 4.009, 18.461], [4.031, 9.227, 18.136], [5.862, 6.684, 19.531], [3.121, 4.055, 12.872], [2.243, 8.164, 18.082], [9.248, 0.051, 18.137], [0.8, 5.208, 13.282], [10.424, 7.001, 15.306], [9.325, 9.484, 14.278], [2.936, 0.739, 15.249], [10.294, 5.463, 14.619], [5.608, 4.714, 13.052], [6.033, 6.848, 14.775], [5.784, 10.444, 18.119], [1.681, 0.717, 16.373], [3.049, 6.493, 13.871], [2.743, 10.482, 13.743], [3.26, 8.068, 14.504], [9.468, 2.465, 16.01], [0.198, 8.692, 14.995], [4.167, 7.824, 19.611], [9.355, 5.135, 18.172], [6.708, 1.329, 12.449], [5.918, 8.106, 15.947]]}, "structure_after_r2SCAN": {"cell_angstrom": [10.5, 10.5, 29.0], "elements": "O Si O Si O O Si Si O Si O Si O O O O Si O O O O Si Si O O O Si O O O O O Si O O O O Si O O O O Si O O Si Si Si O O O Si O O Si O O O O O O Si Si O O O O O Si Si Si Si O Hf O O Hf O O O Hf Hf O O O Hf O Hf O Hf O O Hf O O O O Hf O O O O O Hf Hf O O Hf Hf O O Hf Hf O Hf O O Hf O O O O O O O O Hf O Hf O Hf O O O O O O Hf O O O Hf Hf Hf O O O O O O O Al O O O Al O Al Al Ge Al O O Ge Al", "tags": "001110000111110001010111100110010101011101101011111100110110000000000011112222222112121111212222121111112121222222222121111222211122121211112111111111111111111111111", "positions_angstrom": [[10.264, 2.8, 5.563], [2.263, 7.018, 7.107], [2.15, 2.892, 17.916], [7.815, 10.274, 14.652], [3.416, 8.342, 10.752], [3.798, 2.827, 8.352], [10.419, 5.594, 7.603], [8.931, 3.667, 6.072], [3.517, 6.931, 6.104], [6.01, 6.232, 13.264], [4.112, 0.878, 10.043], [3.596, 2.413, 9.882], [8.737, 4.435, 11.412], [5.648, 9.433, 10.982], [2.628, 7.058, 8.688], [5.298, 7.05, 7.928], [6.586, 6.3, 8.52], [2.348, 1.118, 12.484], [7.691, 7.498, 8.585], [9.005, 6.898, 10.744], [1.378, 5.684, 6.924], [1.257, 1.634, 11.47], [4.577, 8.573, 11.807], [9.118, 2.363, 9.99], [7.015, 9.365, 15.811], [4.754, 1.205, 6.411], [3.985, 2.627, 6.748], [6.626, 1.182, 10.629], [5.163, 2.186, 12.948], [5.816, 10.239, 8.381], [1.142, 0.468, 6.193], [5.215, 7.186, 12.241], [9.658, 3.0, 8.633], [4.468, 3.442, 10.79], [2.437, 2.69, 6.199], [0.245, 7.756, 19.649], [10.167, 6.987, 8.379], [7.937, 5.798, 11.198], [2.035, 2.436, 10.292], [6.735, 10.49, 13.438], [7.506, 3.908, 5.285], [0.935, 8.196, 10.524], [5.562, 0.168, 9.934], [3.308, 9.922, 7.503], [0.131, 2.624, 12.095], [5.055, 7.336, 6.341], [0.33, 9.602, 9.974], [9.072, 7.678, 9.345], [6.721, 5.712, 10.075], [8.119, 2.223, 12.569], [9.291, 9.244, 9.63], [2.19, 5.44, 12.763], [1.452, 8.335, 6.599], [1.031, 9.946, 8.599], [2.279, 7.323, 10.263], [0.427, 0.328, 10.976], [5.306, 8.948, 6.117], [2.258, 6.006, 11.208], [7.539, 6.226, 12.719], [5.923, 6.235, 5.475], [10.247, 4.506, 8.785], [1.723, 9.815, 7.178], [6.281, 4.722, 6.046], [6.855, 5.044, 7.536], [4.933, 3.802, 6.118], [8.547, 2.899, 7.454], [9.44, 5.187, 6.381], [0.447, 2.175, 8.048], [0.943, 2.064, 6.478], [4.836, 10.209, 7.075], [4.513, 3.596, 12.413], [9.146, 2.898, 11.525], [3.812, 2.593, 19.752], [0.178, 9.243, 18.175], [0.276, 6.393, 23.446], [0.271, 8.834, 23.508], [9.026, 2.447, 23.085], [2.022, 6.442, 21.487], [3.772, 6.392, 23.444], [2.023, 1.194, 21.503], [2.022, 7.688, 23.076], [3.82, 3.999, 18.295], [0.177, 2.58, 19.435], [9.023, 9.167, 21.694], [2.086, 0.226, 17.808], [5.525, 2.446, 23.085], [3.957, 8.503, 15.853], [5.496, 1.378, 19.366], [0.381, 9.757, 16.188], [2.028, 6.728, 19.338], [5.52, 6.446, 21.486], [2.031, 5.346, 17.844], [0.275, 5.029, 21.969], [2.023, 3.912, 21.688], [7.274, 8.835, 23.509], [0.274, 3.591, 23.504], [7.253, 0.063, 19.829], [9.023, 7.69, 23.078], [0.387, 2.138, 16.149], [9.231, 4.107, 15.123], [8.115, 1.281, 15.256], [3.78, 5.326, 19.832], [5.492, 2.811, 17.86], [9.017, 6.683, 19.351], [3.773, 10.281, 21.985], [9.01, 8.076, 17.832], [9.026, 6.442, 21.49], [0.384, 4.091, 18.137], [7.275, 10.282, 21.988], [5.525, 3.917, 21.69], [7.275, 1.149, 23.462], [2.024, 2.444, 23.086], [0.273, 10.281, 21.986], [9.027, 3.912, 21.686], [7.277, 5.029, 21.967], [0.277, 1.147, 23.462], [3.772, 8.833, 23.506], [8.975, 1.424, 19.383], [3.775, 1.147, 23.461], [7.293, 2.602, 19.638], [7.258, 7.848, 19.606], [5.537, 5.284, 17.877], [0.302, 0.062, 19.807], [5.525, 9.171, 21.698], [7.277, 3.592, 23.5], [5.524, 1.198, 21.503], [5.523, 7.689, 23.076], [3.96, 9.23, 13.196], [7.318, 9.315, 18.13], [8.723, 2.757, 17.512], [3.773, 5.028, 21.969], [2.022, 9.167, 21.694], [7.25, 5.306, 19.83], [9.024, 1.193, 21.504], [1.608, 9.004, 14.002], [7.272, 6.394, 23.44], [0.353, 5.247, 19.804], [2.056, 1.469, 19.418], [5.738, 7.944, 17.591], [3.704, 0.043, 19.777], [3.773, 3.59, 23.502], [7.196, 4.035, 18.238], [3.732, 9.254, 17.966], [5.571, 6.695, 19.334], [3.016, 4.023, 12.852], [1.954, 8.182, 17.889], [8.962, 0.085, 17.935], [0.68, 5.166, 13.206], [10.187, 7.038, 15.064], [9.122, 9.547, 14.126], [2.802, 0.706, 15.195], [10.041, 5.487, 14.42], [5.503, 4.722, 13.013], [5.945, 6.79, 14.757], [5.487, 10.457, 17.931], [1.441, 0.719, 16.19], [2.921, 6.465, 13.787], [2.68, 10.48, 13.671], [3.058, 8.048, 14.378], [9.226, 2.487, 15.8], [0.001, 8.719, 14.781], [3.874, 7.839, 19.412], [9.045, 5.194, 17.963], [6.617, 1.374, 12.383], [5.703, 8.112, 15.822]]}, "run_times": ["melt and quench of 2 cells with the learned potential PET-MAD, 64 runs (165 atoms): 2,256 to 6,742 s each on 4 vCPUs (AMD EPYC, Intel Xeon).", "r²SCAN relaxation, 128 runs (165 atoms): 96 to 715 s each on 16 vCPUs (AMD EPYC, Intel Xeon).", "HSE06 single point, 4 runs (165 atoms): 383 to 537 s each on 16 vCPUs (AMD EPYC)."]}